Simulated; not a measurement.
{"material": "amorphous LuScO₃ on GaN", "family": "amorphous insulators on GaN and silicon carbide", "design": {"channel": "GaN", "host": "Lu", "guest": "Sc", "share": 0.5, "nitrogen": 0}, "what": "one periodic stack of amorphous LuScO₃ and GaN(0001), with two interfaces", "formula": "Ga120Lu22Sc22H18N120O75", "method": "Quenched from the melt with the learned potential PET-MAD, and partly relaxed in r²SCAN with the channel's inner planes held. The barriers use this stack's line-up, HSE06 edges for the channel, and dielectric-dependent PBE0 edges for the vibrating glass. The channel is two mirrored halves, whose backs are capped with hydrogen and face each other across a gap.", "check_against_measurements": {"summary": "Barriers for holes were compared with 18 photoemission values from three groups, mostly of simple oxides on GaN. A change of insulator within one group's values was 0.63 eV off, against 1.03 eV for predicting no change, but among the metal oxides alone it was hardly better than predicting no change. Barriers for electrons failed the same check (1.6 eV off, no better than no change), and oxynitrides, the interface's own dipole and the other properties are unchecked.", "properties": {"barrier for holes": {"bar": "missed, with an error in a change of 0.63 eV, where 0.5 was allowed and predicting no change gives 1.03", "least_change_taken_as_resolved": "0.65 eV"}}, "failed": {"barrier for electrons": "an error in a change of 1.63 eV, against a bar of 0.50 and 1.60 for predicting no change"}}, "caveats": ["The hybrid's gaps of these glasses can miss those of real films by about 2 eV either way. Silica's is 9.9 eV against a measured 8.9 (Afanas'ev and Stesmans, 2000), and MgO's barriers on GaN are 2.3 eV for holes and 0.1 for electrons, against a measured 1.2 and 2.8 (Supardan and colleagues, 2019)."], "caution": "Some of these results are doubtful; see the notes after them.", "quench_ps": 13.8, "barriers_ev": {"electrons": 2.319, "holes": 0.335}, "r2scan_gap_at_one_k_point_ev": 1.818, "largest_force_left_ev_angstrom": 0.07, "structure_from_learned_potential": {"lattice_angstrom": [[9.567, 5.524, 0.0], [-9.567, 5.524, 0.0], [0.0, 0.0, 47.05]], "sites_fractional": [["Ga", 0.9972, 0.4989, 0.5984], ["Ga", 0.1653, 0.8294, 0.5977], ["Ga", 0.9992, 0.9937, 0.5939], ["Ga", 0.1637, 0.3288, 0.596], ["Ga", 0.3308, 0.6621, 0.5966], ["Ga", 0.3327, 0.1643, 0.5955], ["Ga", 0.5005, 0.4984, 0.597], ["Ga", 0.6639, 0.8292, 0.5974], ["Ga", 0.4972, 0.994, 0.5974], ["Ga", 0.6639, 0.3315, 0.5977], ["Ga", 0.833, 0.6638, 0.597], ["Ga", 0.8332, 0.1653, 0.5881], ["N", 0.165, 0.6623, 0.583], ["N", 0.3329, 0.9963, 0.5832], ["N", 0.1651, 0.164, 0.582], ["N", 0.3316, 0.496, 0.5833], ["N", 0.4982, 0.8294, 0.5833], ["N", 0.4989, 0.3317, 0.5826], ["N", 0.668, 0.6666, 0.5829], ["N", 0.8306, 0.9961, 0.5823], ["N", 0.6636, 0.1631, 0.5834], ["N", 0.8308, 0.4959, 0.5834], ["N", 0.9997, 0.8272, 0.5822], ["N", 0.9991, 0.3338, 0.5824], ["Ga", 0.1665, 0.6663, 0.5416], ["Ga", 0.3327, 0.9989, 0.5415], ["Ga", 0.1672, 0.1669, 0.5407], ["Ga", 0.3338, 0.5, 0.5415], ["Ga", 0.4996, 0.8326, 0.5415], ["Ga", 0.4999, 0.3336, 0.5413], ["Ga", 0.667, 0.6664, 0.5415], ["Ga", 0.8326, 0.9973, 0.54], ["Ga", 0.6639, 0.1665, 0.5406], ["Ga", 0.8332, 0.4997, 0.5417], ["Ga", 0.0002, 0.8314, 0.541], ["Ga", 0.0021, 0.3361, 0.5403], ["N", 0.0, 0.5, 0.5275], ["N", 0.1667, 0.8333, 0.5275], ["N", 0.0, 0.0, 0.5275], ["N", 0.1667, 0.3333, 0.5275], ["N", 0.3333, 0.6667, 0.5275], ["N", 0.3333, 0.1667, 0.5275], ["N", 0.5, 0.5, 0.5275], ["N", 0.6667, 0.8333, 0.5275], ["N", 0.5, 0.0, 0.5275], ["N", 0.6667, 0.3333, 0.5275], ["N", 0.8333, 0.6667, 0.5275], ["N", 0.8333, 0.1667, 0.5275], ["Ga", 0.0, 0.5, 0.4859], ["Ga", 0.1667, 0.8333, 0.4859], ["Ga", 0.0, 0.0, 0.4859], ["Ga", 0.1667, 0.3333, 0.4859], ["Ga", 0.3333, 0.6667, 0.4859], ["Ga", 0.3333, 0.1667, 0.4859], ["Ga", 0.5, 0.5, 0.4859], ["Ga", 0.6667, 0.8333, 0.4859], ["Ga", 0.5, 0.0, 0.4859], ["Ga", 0.6667, 0.3333, 0.4859], ["Ga", 0.8333, 0.6667, 0.4859], ["Ga", 0.8333, 0.1667, 0.4859], ["N", 0.1667, 0.6667, 0.4723], ["N", 0.3333, 1.0, 0.4723], ["N", 0.1667, 0.1667, 0.4723], ["N", 0.3333, 0.5, 0.4723], ["N", 0.5, 0.8333, 0.4723], ["N", 0.5, 0.3333, 0.4723], ["N", 0.6667, 0.6667, 0.4723], ["N", 0.8333, 1.0, 0.4723], ["N", 0.6667, 0.1667, 0.4723], ["N", 0.8333, 0.5, 0.4723], ["N", 0.0, 0.8333, 0.4723], ["N", 1.0, 0.3333, 0.4723], ["Ga", 0.1667, 0.6667, 0.4307], ["Ga", 0.3333, 1.0, 0.4307], ["Ga", 0.1667, 0.1667, 0.4307], ["Ga", 0.3333, 0.5, 0.4307], ["Ga", 0.5, 0.8333, 0.4307], ["Ga", 0.5, 0.3333, 0.4307], ["Ga", 0.6667, 0.6667, 0.4307], ["Ga", 0.8333, 1.0, 0.4307], ["Ga", 0.6667, 0.1667, 0.4307], ["Ga", 0.8333, 0.5, 0.4307], ["Ga", 0.0, 0.8333, 0.4307], ["Ga", 1.0, 0.3333, 0.4307], ["N", 0.0, 0.5, 0.4171], ["N", 0.1667, 0.8333, 0.4171], ["N", 0.0, 0.0, 0.4171], ["N", 0.1667, 0.3333, 0.4171], ["N", 0.3333, 0.6667, 0.4171], ["N", 0.3333, 0.1667, 0.4171], ["N", 0.5, 0.5, 0.4171], ["N", 0.6667, 0.8333, 0.4171], ["N", 0.5, 0.0, 0.4171], ["N", 0.6667, 0.3333, 0.4171], ["N", 0.8333, 0.6667, 0.4171], ["N", 0.8333, 0.1667, 0.4171], ["Ga", 0.0, 0.5, 0.3755], ["Ga", 0.1667, 0.8333, 0.3755], ["Ga", 0.0, 0.0, 0.3755], ["Ga", 0.1667, 0.3333, 0.3755], ["Ga", 0.3333, 0.6667, 0.3755], ["Ga", 0.3333, 0.1667, 0.3755], ["Ga", 0.5, 0.5, 0.3755], ["Ga", 0.6667, 0.8333, 0.3755], ["Ga", 0.5, 0.0, 0.3755], ["Ga", 0.6667, 0.3333, 0.3755], ["Ga", 0.8333, 0.6667, 0.3755], ["Ga", 0.8333, 0.1667, 0.3755], ["N", 0.1667, 0.6667, 0.3619], ["N", 0.3333, 1.0, 0.3619], ["N", 0.1667, 0.1667, 0.3619], ["N", 0.3333, 0.5, 0.3619], ["N", 0.5, 0.8333, 0.3619], ["N", 0.5, 0.3333, 0.3619], ["N", 0.6667, 0.6667, 0.3619], ["N", 0.8333, 1.0, 0.3619], ["N", 0.6667, 0.1667, 0.3619], ["N", 0.8333, 0.5, 0.3619], ["N", 0.0, 0.8333, 0.3619], ["N", 1.0, 0.3333, 0.3619], ["H", 0.3333, 1.0, 0.3403], ["H", 0.1667, 0.1667, 0.3403], ["H", 0.3333, 0.5, 0.3403], ["H", 0.5, 0.8333, 0.3403], ["H", 0.6667, 0.6667, 0.3403], ["H", 0.6667, 0.1667, 0.3403], ["H", 0.8333, 0.5, 0.3403], ["H", 0.0, 0.8333, 0.3403], ["H", 1.0, 0.3333, 0.3403], ["Ga", 0.005, 0.504, 0.9989], ["Ga", 0.1667, 0.8331, 0.9996], ["Ga", 0.0029, 0.0038, 0.0008], ["Ga", 0.1697, 0.3373, 0.9993], ["Ga", 0.335, 0.6673, 0.9978], ["Ga", 0.3367, 0.173, 0.0018], ["Ga", 0.5046, 0.5045, 0.0001], ["Ga", 0.6725, 0.8358, 0.9999], ["Ga", 0.5017, 0.0016, 0.0075], ["Ga", 0.6685, 0.3375, 0.0004], ["Ga", 0.8375, 0.6698, 0.9995], ["Ga", 0.8391, 0.1674, 0.9994], ["N", 0.171, 0.6689, 0.013], ["N", 0.3343, 0.0018, 0.0139], ["N", 0.1678, 0.1709, 0.0142], ["N", 0.3363, 0.503, 0.0131], ["N", 0.5023, 0.8336, 0.0129], ["N", 0.5041, 0.3378, 0.0145], ["N", 0.6708, 0.6692, 0.0138], ["N", 0.8352, 0.002, 0.0141], ["N", 0.6707, 0.1692, 0.0131], ["N", 0.8384, 0.5035, 0.0133], ["N", 0.002, 0.8361, 0.0138], ["N", 0.003, 0.3369, 0.0132], ["Ga", 0.1672, 0.6665, 0.0547], ["Ga", 0.3314, 0.9998, 0.0561], ["Ga", 0.1662, 0.1676, 0.0554], ["Ga", 0.3336, 0.5001, 0.0547], ["Ga", 0.5, 0.8308, 0.0556], ["Ga", 0.5009, 0.3346, 0.0556], ["Ga", 0.6676, 0.6666, 0.0551], ["Ga", 0.8337, 0.0003, 0.0553], ["Ga", 0.6694, 0.169, 0.0558], ["Ga", 0.835, 0.5013, 0.0549], ["Ga", 0.9998, 0.8334, 0.0551], ["Ga", 0.0011, 0.3344, 0.0548], ["N", 0.0, 0.5, 0.0688], ["N", 0.1667, 0.8333, 0.0688], ["N", 0.0, 0.0, 0.0688], ["N", 0.1667, 0.3333, 0.0688], ["N", 0.3333, 0.6667, 0.0688], ["N", 0.3333, 0.1667, 0.0688], ["N", 0.5, 0.5, 0.0688], ["N", 0.6667, 0.8333, 0.0688], ["N", 0.5, 0.0, 0.0688], ["N", 0.6667, 0.3333, 0.0688], ["N", 0.8333, 0.6667, 0.0688], ["N", 0.8333, 0.1667, 0.0688], ["Ga", 0.0, 0.5, 0.1104], ["Ga", 0.1667, 0.8333, 0.1104], ["Ga", 0.0, 0.0, 0.1104], ["Ga", 0.1667, 0.3333, 0.1104], ["Ga", 0.3333, 0.6667, 0.1104], ["Ga", 0.3333, 0.1667, 0.1104], ["Ga", 0.5, 0.5, 0.1104], ["Ga", 0.6667, 0.8333, 0.1104], ["Ga", 0.5, 0.0, 0.1104], ["Ga", 0.6667, 0.3333, 0.1104], ["Ga", 0.8333, 0.6667, 0.1104], ["Ga", 0.8333, 0.1667, 0.1104], ["N", 0.1667, 0.6667, 0.124], ["N", 0.3333, 1.0, 0.124], ["N", 0.1667, 0.1667, 0.124], ["N", 0.3333, 0.5, 0.124], ["N", 0.5, 0.8333, 0.124], ["N", 0.5, 0.3333, 0.124], ["N", 0.6667, 0.6667, 0.124], ["N", 0.8333, 1.0, 0.124], ["N", 0.6667, 0.1667, 0.124], ["N", 0.8333, 0.5, 0.124], ["N", 0.0, 0.8333, 0.124], ["N", 1.0, 0.3333, 0.124], ["Ga", 0.1667, 0.6667, 0.1656], ["Ga", 0.3333, 1.0, 0.1656], ["Ga", 0.1667, 0.1667, 0.1656], ["Ga", 0.3333, 0.5, 0.1656], ["Ga", 0.5, 0.8333, 0.1656], ["Ga", 0.5, 0.3333, 0.1656], ["Ga", 0.6667, 0.6667, 0.1656], ["Ga", 0.8333, 1.0, 0.1656], ["Ga", 0.6667, 0.1667, 0.1656], ["Ga", 0.8333, 0.5, 0.1656], ["Ga", 0.0, 0.8333, 0.1656], ["Ga", 1.0, 0.3333, 0.1656], ["N", 0.0, 0.5, 0.1792], ["N", 0.1667, 0.8333, 0.1792], ["N", 0.0, 0.0, 0.1792], ["N", 0.1667, 0.3333, 0.1792], ["N", 0.3333, 0.6667, 0.1792], ["N", 0.3333, 0.1667, 0.1792], ["N", 0.5, 0.5, 0.1792], ["N", 0.6667, 0.8333, 0.1792], ["N", 0.5, 0.0, 0.1792], ["N", 0.6667, 0.3333, 0.1792], ["N", 0.8333, 0.6667, 0.1792], ["N", 0.8333, 0.1667, 0.1792], ["Ga", 0.0, 0.5, 0.2208], ["Ga", 0.1667, 0.8333, 0.2208], ["Ga", 0.0, 0.0, 0.2208], ["Ga", 0.1667, 0.3333, 0.2208], ["Ga", 0.3333, 0.6667, 0.2208], ["Ga", 0.3333, 0.1667, 0.2208], ["Ga", 0.5, 0.5, 0.2208], ["Ga", 0.6667, 0.8333, 0.2208], ["Ga", 0.5, 0.0, 0.2208], ["Ga", 0.6667, 0.3333, 0.2208], ["Ga", 0.8333, 0.6667, 0.2208], ["Ga", 0.8333, 0.1667, 0.2208], ["N", 0.1667, 0.6667, 0.2344], ["N", 0.3333, 1.0, 0.2344], ["N", 0.1667, 0.1667, 0.2344], ["N", 0.3333, 0.5, 0.2344], ["N", 0.5, 0.8333, 0.2344], ["N", 0.5, 0.3333, 0.2344], ["N", 0.6667, 0.6667, 0.2344], ["N", 0.8333, 1.0, 0.2344], ["N", 0.6667, 0.1667, 0.2344], ["N", 0.8333, 0.5, 0.2344], ["N", 0.0, 0.8333, 0.2344], ["N", 1.0, 0.3333, 0.2344], ["H", 0.3333, 1.0, 0.2561], ["H", 0.1667, 0.1667, 0.2561], ["H", 0.3333, 0.5, 0.2561], ["H", 0.5, 0.8333, 0.2561], ["H", 0.6667, 0.6667, 0.2561], ["H", 0.6667, 0.1667, 0.2561], ["H", 0.8333, 0.5, 0.2561], ["H", 0.0, 0.8333, 0.2561], ["H", 1.0, 0.3333, 0.2561], ["O", 0.0006, 0.3362, 0.9106], ["Sc", 0.3194, 0.8176, 0.6612], ["Sc", 0.4338, 0.6597, 0.7712], ["Sc", 0.7381, 0.0127, 0.8827], ["Sc", 0.0012, 0.6588, 0.6629], ["O", 0.5022, 0.9905, 0.6372], ["O", 0.5371, 0.3674, 0.7459], ["O", 0.6688, 0.8383, 0.6367], ["Sc", 0.1911, 0.7246, 0.7775], ["O", 0.7682, 0.1866, 0.8046], ["O", 0.8472, 0.3976, 0.7456], ["Lu", 0.9572, 0.6703, 0.8257], ["O", 0.0139, 0.8657, 0.9151], ["O", 0.418, 0.0415, 0.8607], ["Sc", 0.6646, 0.9899, 0.6647], ["Lu", 0.9388, 0.1608, 0.8225], ["Lu", 0.1249, 0.122, 0.7698], ["O", 0.6353, 0.1317, 0.6889], ["O", 0.7909, 0.6682, 0.7496], ["Sc", 0.6772, 0.5009, 0.9371], ["O", 0.1642, 0.6566, 0.682], ["O", 0.6817, 0.3494, 0.9617], ["O", 0.1466, 0.2508, 0.8047], ["O", 0.0585, 0.3732, 0.8422], ["O", 0.786, 0.6817, 0.8089], ["Lu", 0.1688, 0.4864, 0.6608], ["O", 0.2884, 0.109, 0.7473], ["O", 0.3457, 0.6668, 0.9588], ["O", 0.7533, 0.1939, 0.8709], ["O", 0.9895, 0.8169, 0.6844], ["O", 0.511, 0.3379, 0.8577], ["Sc", 0.0152, 0.9707, 0.8767], ["O", 0.8668, 0.003, 0.8543], ["Lu", 0.1543, 0.946, 0.7144], ["O", 0.8691, 0.0076, 0.9111], ["O", 0.6493, 0.3627, 0.7956], ["O", 0.2277, 0.565, 0.7832], ["O", 0.3347, 0.0197, 0.9138], ["Sc", 0.0132, 0.1752, 0.9347], ["O", 0.1226, 0.7659, 0.7395], ["Lu", 0.8389, 0.3355, 0.938], ["O", 0.1582, 0.8375, 0.9612], ["Sc", 0.4711, 0.1906, 0.7687], ["Lu", 0.5204, 0.711, 0.9321], ["Lu", 0.6807, 0.752, 0.7264], ["O", 0.1924, 0.7756, 0.8174], ["O", 0.8403, 0.6645, 0.6368], ["O", 0.6829, 0.8336, 0.961], ["O", 0.7154, 0.972, 0.7291], ["Sc", 0.3692, 0.1714, 0.8837], ["O", 0.6762, 0.6645, 0.9113], ["O", 0.1826, 0.6787, 0.9049], ["Sc", 0.3469, 0.3396, 0.9388], ["Sc", 0.8451, 0.8453, 0.9374], ["O", 0.481, 0.5782, 0.7388], ["O", 0.9977, 0.983, 0.6324], ["O", 0.0138, 0.5094, 0.9587], ["Lu", 0.6742, 0.3124, 0.7171], ["O", 0.5211, 0.5203, 0.6355], ["O", 0.3699, 0.515, 0.908], ["O", 0.9771, 0.9551, 0.7386], ["O", 0.8354, 0.4952, 0.9125], ["Lu", 0.6187, 0.5326, 0.7814], ["Sc", 0.4959, 0.6497, 0.6619], ["Lu", 0.5311, 0.5081, 0.8813], ["Sc", 0.8703, 0.8403, 0.781], ["O", 0.067, 0.9333, 0.7966], ["O", 0.3337, 0.6554, 0.6369], ["O", 0.5139, 0.3235, 0.6893], ["O", 0.1992, 0.1077, 0.8606], ["O", 0.0017, 0.4988, 0.6372], ["O", 0.1685, 0.8116, 0.6364], ["Sc", 0.9258, 0.3832, 0.8689], ["Sc", 0.927, 0.6059, 0.7361], ["O", 0.9754, 0.5945, 0.783], ["O", 0.8524, 0.0175, 0.6766], ["O", 0.503, 0.3611, 0.9124], ["O", 0.6736, 0.6833, 0.6833], ["O", 0.1416, 0.2677, 0.7373], ["Sc", 0.8363, 0.3865, 0.7879], ["Lu", 0.6674, 0.4932, 0.6623], ["O", 0.3205, 0.1572, 0.6347], ["O", 0.6519, 0.7888, 0.774], ["O", 0.8493, 0.4538, 0.8395], ["O", 0.8885, 0.0393, 0.784], ["Lu", 0.6018, 0.2352, 0.8351], ["O", 0.0045, 0.0105, 0.9613], ["Sc", 0.1514, 0.1488, 0.6512], ["O", 0.16, 0.1365, 0.6922], ["Lu", 0.4926, 0.9528, 0.7199], ["O", 0.0357, 0.8298, 0.8568], ["O", 0.1766, 0.3458, 0.9591], ["O", 0.6439, 0.3202, 0.6363], ["Lu", 0.2283, 0.9785, 0.8282], ["O", 0.5437, 0.8664, 0.8989], ["Lu", 0.0196, 0.6844, 0.9294], ["Sc", 0.8533, 0.8429, 0.6597], ["O", 0.8593, 0.1791, 0.9606], ["O", 0.3387, 0.4866, 0.6837], ["O", 0.139, 0.3102, 0.635], ["Lu", 0.3543, 0.3567, 0.7175], ["O", 0.3426, 0.9682, 0.6911], ["O", 0.5025, 0.8266, 0.6843], ["O", 0.5891, 0.1287, 0.7485], ["O", 0.4389, 0.5301, 0.8036], ["Lu", 0.1888, 0.5168, 0.9289], ["Lu", 0.6812, 0.0027, 0.7724], ["Lu", 0.3586, 0.8767, 0.8904], ["O", 0.8401, 0.6729, 0.9595], ["Lu", 0.9583, 0.1048, 0.7158], ["O", 0.8308, 0.5149, 0.6942], ["Lu", 0.4772, 0.154, 0.6613], ["Sc", 0.2326, 0.4448, 0.8138], ["O", 0.4273, 0.8376, 0.7613], ["Sc", 0.19, 0.0132, 0.94], ["O", 0.3301, 0.1813, 0.9636], ["O", 0.4203, 0.1165, 0.8072], ["O", 0.5132, 0.5084, 0.9607], ["O", 0.188, 0.1763, 0.9163]]}, "structure_after_r2scan": {"lattice_angstrom": [[9.567, 5.524, 0.0], [-9.567, 5.524, 0.0], [0.0, 0.0, 47.05]], "sites_fractional": [["Ga", 0.9961, 0.4993, 0.5985], ["Ga", 0.1639, 0.8293, 0.5977], ["Ga", 0.998, 0.994, 0.5941], ["Ga", 0.1628, 0.3294, 0.596], ["Ga", 0.3291, 0.662, 0.597], ["Ga", 0.3313, 0.1645, 0.5957], ["Ga", 0.4995, 0.4991, 0.5971], ["Ga", 0.6623, 0.8293, 0.5977], ["Ga", 0.4959, 0.9941, 0.5976], ["Ga", 0.6627, 0.3323, 0.598], ["Ga", 0.8319, 0.6643, 0.5973], ["Ga", 0.8329, 0.1659, 0.5888], ["N", 0.1641, 0.6626, 0.583], ["N", 0.3319, 0.9967, 0.5832], ["N", 0.164, 0.1643, 0.582], ["N", 0.3307, 0.4966, 0.5832], ["N", 0.4966, 0.8293, 0.5833], ["N", 0.4976, 0.332, 0.5827], ["N", 0.6672, 0.6672, 0.5829], ["N", 0.8295, 0.9964, 0.5823], ["N", 0.6631, 0.1638, 0.5835], ["N", 0.8297, 0.4965, 0.5834], ["N", 0.9986, 0.8276, 0.5822], ["N", 0.9985, 0.3344, 0.5823], ["Ga", 0.1665, 0.6664, 0.5419], ["Ga", 0.3325, 0.999, 0.5418], ["Ga", 0.1671, 0.1669, 0.541], ["Ga", 0.3338, 0.5002, 0.5417], ["Ga", 0.4993, 0.8325, 0.5418], ["Ga", 0.4997, 0.3338, 0.5416], ["Ga", 0.6671, 0.6667, 0.5417], ["Ga", 0.8324, 0.9975, 0.5404], ["Ga", 0.6638, 0.1666, 0.541], ["Ga", 0.8331, 0.4999, 0.542], ["Ga", 0.0, 0.8313, 0.5412], ["Ga", 0.002, 0.3362, 0.5406], ["N", 0.0, 0.5, 0.5275], ["N", 0.1667, 0.8333, 0.5275], ["N", 0.0, 0.0, 0.5275], ["N", 0.1667, 0.3333, 0.5275], ["N", 0.3333, 0.6667, 0.5275], ["N", 0.3333, 0.1667, 0.5275], ["N", 0.5, 0.5, 0.5275], ["N", 0.6667, 0.8333, 0.5275], ["N", 0.5, 0.0, 0.5275], ["N", 0.6667, 0.3333, 0.5275], ["N", 0.8333, 0.6667, 0.5275], ["N", 0.8333, 0.1667, 0.5275], ["Ga", 0.0, 0.5, 0.4859], ["Ga", 0.1667, 0.8333, 0.4859], ["Ga", 0.0, 0.0, 0.4859], ["Ga", 0.1667, 0.3333, 0.4859], ["Ga", 0.3333, 0.6667, 0.4859], ["Ga", 0.3333, 0.1667, 0.4859], ["Ga", 0.5, 0.5, 0.4859], ["Ga", 0.6667, 0.8333, 0.4859], ["Ga", 0.5, 0.0, 0.4859], ["Ga", 0.6667, 0.3333, 0.4859], ["Ga", 0.8333, 0.6667, 0.4859], ["Ga", 0.8333, 0.1667, 0.4859], ["N", 0.1667, 0.6667, 0.4723], ["N", 0.3333, 1.0, 0.4723], ["N", 0.1667, 0.1667, 0.4723], ["N", 0.3333, 0.5, 0.4723], ["N", 0.5, 0.8333, 0.4723], ["N", 0.5, 0.3333, 0.4723], ["N", 0.6667, 0.6667, 0.4723], ["N", 0.8333, 1.0, 0.4723], ["N", 0.6667, 0.1667, 0.4723], ["N", 0.8333, 0.5, 0.4723], ["N", 0.0, 0.8333, 0.4723], ["N", 1.0, 0.3333, 0.4723], ["Ga", 0.1667, 0.6667, 0.4307], ["Ga", 0.3333, 1.0, 0.4307], ["Ga", 0.1667, 0.1667, 0.4307], ["Ga", 0.3333, 0.5, 0.4307], ["Ga", 0.5, 0.8333, 0.4307], ["Ga", 0.5, 0.3333, 0.4307], ["Ga", 0.6667, 0.6667, 0.4307], ["Ga", 0.8333, 1.0, 0.4307], ["Ga", 0.6667, 0.1667, 0.4307], ["Ga", 0.8333, 0.5, 0.4307], ["Ga", 0.0, 0.8333, 0.4307], ["Ga", 1.0, 0.3333, 0.4307], ["N", 0.0, 0.5, 0.4171], ["N", 0.1667, 0.8333, 0.4171], ["N", 0.0, 0.0, 0.4171], ["N", 0.1667, 0.3333, 0.4171], ["N", 0.3333, 0.6667, 0.4171], ["N", 0.3333, 0.1667, 0.4171], ["N", 0.5, 0.5, 0.4171], ["N", 0.6667, 0.8333, 0.4171], ["N", 0.5, 0.0, 0.4171], ["N", 0.6667, 0.3333, 0.4171], ["N", 0.8333, 0.6667, 0.4171], ["N", 0.8333, 0.1667, 0.4171], ["Ga", 0.0, 0.5, 0.3755], ["Ga", 0.1667, 0.8333, 0.3755], ["Ga", 0.0, 0.0, 0.3755], ["Ga", 0.1667, 0.3333, 0.3755], ["Ga", 0.3333, 0.6667, 0.3755], ["Ga", 0.3333, 0.1667, 0.3755], ["Ga", 0.5, 0.5, 0.3755], ["Ga", 0.6667, 0.8333, 0.3755], ["Ga", 0.5, 0.0, 0.3755], ["Ga", 0.6667, 0.3333, 0.3755], ["Ga", 0.8333, 0.6667, 0.3755], ["Ga", 0.8333, 0.1667, 0.3755], ["N", 0.1667, 0.6667, 0.3619], ["N", 0.3333, 1.0, 0.3619], ["N", 0.1667, 0.1667, 0.3619], ["N", 0.3333, 0.5, 0.3619], ["N", 0.5, 0.8333, 0.3619], ["N", 0.5, 0.3333, 0.3619], ["N", 0.6667, 0.6667, 0.3619], ["N", 0.8333, 1.0, 0.3619], ["N", 0.6667, 0.1667, 0.3619], ["N", 0.8333, 0.5, 0.3619], ["N", 0.0, 0.8333, 0.3619], ["N", 1.0, 0.3333, 0.3619], ["H", 0.3333, 1.0, 0.3403], ["H", 0.1667, 0.1667, 0.3403], ["H", 0.3333, 0.5, 0.3403], ["H", 0.5, 0.8333, 0.3403], ["H", 0.6667, 0.6667, 0.3403], ["H", 0.6667, 0.1667, 0.3403], ["H", 0.8333, 0.5, 0.3403], ["H", 0.0, 0.8333, 0.3403], ["H", 1.0, 0.3333, 0.3403], ["Ga", 0.0046, 0.5038, 0.9985], ["Ga", 0.1661, 0.8327, 0.9994], ["Ga", 0.0027, 0.0036, 0.0005], ["Ga", 0.1695, 0.3371, 0.9991], ["Ga", 0.3348, 0.6671, 0.9978], ["Ga", 0.3366, 0.1729, 0.0016], ["Ga", 0.5046, 0.5046, 0.9997], ["Ga", 0.6726, 0.836, 0.9996], ["Ga", 0.5017, 0.0018, 0.0069], ["Ga", 0.6685, 0.3378, 0.0], ["Ga", 0.8371, 0.6696, 0.9991], ["Ga", 0.8392, 0.1676, 0.9992], ["N", 0.1707, 0.6687, 0.0129], ["N", 0.334, 0.0016, 0.0138], ["N", 0.1677, 0.1708, 0.0142], ["N", 0.3365, 0.503, 0.0131], ["N", 0.5024, 0.8339, 0.0129], ["N", 0.5043, 0.3379, 0.0143], ["N", 0.671, 0.6695, 0.0137], ["N", 0.8353, 0.0022, 0.014], ["N", 0.6707, 0.1695, 0.0131], ["N", 0.8384, 0.5036, 0.0132], ["N", 0.0016, 0.8358, 0.0137], ["N", 0.0032, 0.3373, 0.0131], ["Ga", 0.167, 0.6663, 0.0545], ["Ga", 0.3314, 0.9998, 0.0558], ["Ga", 0.166, 0.1676, 0.0552], ["Ga", 0.3335, 0.5, 0.0546], ["Ga", 0.5, 0.8309, 0.0554], ["Ga", 0.5009, 0.3347, 0.0553], ["Ga", 0.6676, 0.6666, 0.0549], ["Ga", 0.8337, 0.0003, 0.0551], ["Ga", 0.6694, 0.1691, 0.0555], ["Ga", 0.835, 0.5015, 0.0546], ["Ga", 0.9995, 0.8333, 0.0549], ["Ga", 0.0011, 0.3345, 0.0546], ["N", 0.0, 0.5, 0.0688], ["N", 0.1667, 0.8333, 0.0688], ["N", 0.0, 0.0, 0.0688], ["N", 0.1667, 0.3333, 0.0688], ["N", 0.3333, 0.6667, 0.0688], ["N", 0.3333, 0.1667, 0.0688], ["N", 0.5, 0.5, 0.0688], ["N", 0.6667, 0.8333, 0.0688], ["N", 0.5, 0.0, 0.0688], ["N", 0.6667, 0.3333, 0.0688], ["N", 0.8333, 0.6667, 0.0688], ["N", 0.8333, 0.1667, 0.0688], ["Ga", 0.0, 0.5, 0.1104], ["Ga", 0.1667, 0.8333, 0.1104], ["Ga", 0.0, 0.0, 0.1104], ["Ga", 0.1667, 0.3333, 0.1104], ["Ga", 0.3333, 0.6667, 0.1104], ["Ga", 0.3333, 0.1667, 0.1104], ["Ga", 0.5, 0.5, 0.1104], ["Ga", 0.6667, 0.8333, 0.1104], ["Ga", 0.5, 0.0, 0.1104], ["Ga", 0.6667, 0.3333, 0.1104], ["Ga", 0.8333, 0.6667, 0.1104], ["Ga", 0.8333, 0.1667, 0.1104], ["N", 0.1667, 0.6667, 0.124], ["N", 0.3333, 1.0, 0.124], ["N", 0.1667, 0.1667, 0.124], ["N", 0.3333, 0.5, 0.124], ["N", 0.5, 0.8333, 0.124], ["N", 0.5, 0.3333, 0.124], ["N", 0.6667, 0.6667, 0.124], ["N", 0.8333, 1.0, 0.124], ["N", 0.6667, 0.1667, 0.124], ["N", 0.8333, 0.5, 0.124], ["N", 0.0, 0.8333, 0.124], ["N", 1.0, 0.3333, 0.124], ["Ga", 0.1667, 0.6667, 0.1656], ["Ga", 0.3333, 1.0, 0.1656], ["Ga", 0.1667, 0.1667, 0.1656], ["Ga", 0.3333, 0.5, 0.1656], ["Ga", 0.5, 0.8333, 0.1656], ["Ga", 0.5, 0.3333, 0.1656], ["Ga", 0.6667, 0.6667, 0.1656], ["Ga", 0.8333, 1.0, 0.1656], ["Ga", 0.6667, 0.1667, 0.1656], ["Ga", 0.8333, 0.5, 0.1656], ["Ga", 0.0, 0.8333, 0.1656], ["Ga", 1.0, 0.3333, 0.1656], ["N", 0.0, 0.5, 0.1792], ["N", 0.1667, 0.8333, 0.1792], ["N", 0.0, 0.0, 0.1792], ["N", 0.1667, 0.3333, 0.1792], ["N", 0.3333, 0.6667, 0.1792], ["N", 0.3333, 0.1667, 0.1792], ["N", 0.5, 0.5, 0.1792], ["N", 0.6667, 0.8333, 0.1792], ["N", 0.5, 0.0, 0.1792], ["N", 0.6667, 0.3333, 0.1792], ["N", 0.8333, 0.6667, 0.1792], ["N", 0.8333, 0.1667, 0.1792], ["Ga", 0.0, 0.5, 0.2208], ["Ga", 0.1667, 0.8333, 0.2208], ["Ga", 0.0, 0.0, 0.2208], ["Ga", 0.1667, 0.3333, 0.2208], ["Ga", 0.3333, 0.6667, 0.2208], ["Ga", 0.3333, 0.1667, 0.2208], ["Ga", 0.5, 0.5, 0.2208], ["Ga", 0.6667, 0.8333, 0.2208], ["Ga", 0.5, 0.0, 0.2208], ["Ga", 0.6667, 0.3333, 0.2208], ["Ga", 0.8333, 0.6667, 0.2208], ["Ga", 0.8333, 0.1667, 0.2208], ["N", 0.1667, 0.6667, 0.2344], ["N", 0.3333, 1.0, 0.2344], ["N", 0.1667, 0.1667, 0.2344], ["N", 0.3333, 0.5, 0.2344], ["N", 0.5, 0.8333, 0.2344], ["N", 0.5, 0.3333, 0.2344], ["N", 0.6667, 0.6667, 0.2344], ["N", 0.8333, 1.0, 0.2344], ["N", 0.6667, 0.1667, 0.2344], ["N", 0.8333, 0.5, 0.2344], ["N", 0.0, 0.8333, 0.2344], ["N", 1.0, 0.3333, 0.2344], ["H", 0.3333, 1.0, 0.2561], ["H", 0.1667, 0.1667, 0.2561], ["H", 0.3333, 0.5, 0.2561], ["H", 0.5, 0.8333, 0.2561], ["H", 0.6667, 0.6667, 0.2561], ["H", 0.6667, 0.1667, 0.2561], ["H", 0.8333, 0.5, 0.2561], ["H", 0.0, 0.8333, 0.2561], ["H", 1.0, 0.3333, 0.2561], ["O", 0.0004, 0.3344, 0.911], ["Sc", 0.3123, 0.8167, 0.6614], ["Sc", 0.4242, 0.6602, 0.7716], ["Sc", 0.7353, 0.0139, 0.8829], ["Sc", 0.9939, 0.6565, 0.6636], ["O", 0.4981, 0.9907, 0.6371], ["O", 0.5294, 0.3676, 0.7454], ["O", 0.6646, 0.8396, 0.6367], ["Sc", 0.1841, 0.726, 0.7773], ["O", 0.7555, 0.186, 0.8055], ["O", 0.8354, 0.3984, 0.7465], ["Lu", 0.9485, 0.671, 0.8252], ["O", 0.012, 0.8641, 0.9152], ["O", 0.4162, 0.0421, 0.8603], ["Sc", 0.6592, 0.9905, 0.6651], ["Lu", 0.9289, 0.1616, 0.8229], ["Lu", 0.1148, 0.1219, 0.7704], ["O", 0.6294, 0.1326, 0.6889], ["O", 0.7802, 0.6695, 0.7499], ["Sc", 0.6757, 0.4993, 0.9366], ["O", 0.1584, 0.6551, 0.6819], ["O", 0.6801, 0.3482, 0.9614], ["O", 0.1375, 0.2506, 0.8053], ["O", 0.0503, 0.3753, 0.8424], ["O", 0.7759, 0.6805, 0.8087], ["Lu", 0.162, 0.4835, 0.6615], ["O", 0.2801, 0.1141, 0.747], ["O", 0.3444, 0.6658, 0.9589], ["O", 0.7532, 0.1962, 0.872], ["O", 0.986, 0.8188, 0.6839], ["O", 0.5037, 0.3358, 0.8578], ["Sc", 0.0088, 0.9689, 0.8768], ["O", 0.8587, 0.001, 0.8542], ["Lu", 0.147, 0.9474, 0.7147], ["O", 0.8681, 0.0067, 0.9109], ["O", 0.6372, 0.3613, 0.7957], ["O", 0.2181, 0.5653, 0.7835], ["O", 0.3322, 0.0172, 0.9136], ["Sc", 0.0124, 0.1745, 0.9345], ["O", 0.1133, 0.7676, 0.7395], ["Lu", 0.8358, 0.3318, 0.9372], ["O", 0.1565, 0.8355, 0.9612], ["Sc", 0.4626, 0.1917, 0.7687], ["Lu", 0.5189, 0.7117, 0.9318], ["Lu", 0.6707, 0.7525, 0.7266], ["O", 0.1855, 0.7753, 0.8176], ["O", 0.8359, 0.6647, 0.6368], ["O", 0.6813, 0.8336, 0.9609], ["O", 0.7048, 0.9718, 0.729], ["Sc", 0.3644, 0.1712, 0.8837], ["O", 0.6744, 0.664, 0.9113], ["O", 0.1789, 0.6757, 0.9048], ["Sc", 0.346, 0.3386, 0.939], ["Sc", 0.8434, 0.8441, 0.9371], ["O", 0.4734, 0.5775, 0.7396], ["O", 0.9938, 0.9843, 0.6324], ["O", 0.0109, 0.5076, 0.9585], ["Lu", 0.6659, 0.3124, 0.7176], ["O", 0.5173, 0.5224, 0.6354], ["O", 0.3674, 0.5142, 0.9085], ["O", 0.968, 0.9547, 0.7387], ["O", 0.8344, 0.493, 0.9119], ["Lu", 0.6074, 0.5318, 0.7812], ["Sc", 0.4892, 0.6492, 0.6624], ["Lu", 0.5267, 0.5073, 0.8811], ["Sc", 0.859, 0.8411, 0.7812], ["O", 0.0567, 0.932, 0.7969], ["O", 0.3277, 0.6534, 0.637], ["O", 0.5067, 0.3236, 0.6889], ["O", 0.1933, 0.1053, 0.861], ["O", 0.9973, 0.4967, 0.6371], ["O", 0.1629, 0.8097, 0.6362], ["Sc", 0.9198, 0.389, 0.869], ["Sc", 0.9177, 0.6071, 0.7373], ["O", 0.967, 0.5965, 0.7827], ["O", 0.8485, 0.0205, 0.6762], ["O", 0.5006, 0.3609, 0.9123], ["O", 0.6684, 0.6852, 0.6833], ["O", 0.1303, 0.2675, 0.7377], ["Sc", 0.8266, 0.388, 0.7888], ["Lu", 0.6612, 0.4941, 0.663], ["O", 0.3153, 0.1558, 0.6346], ["O", 0.6412, 0.7916, 0.7747], ["O", 0.8417, 0.4536, 0.8387], ["O", 0.8799, 0.0429, 0.784], ["Lu", 0.5915, 0.23, 0.8346], ["O", 0.0032, 0.0092, 0.9612], ["Sc", 0.1472, 0.1489, 0.6518], ["O", 0.1538, 0.1384, 0.6926], ["Lu", 0.4833, 0.9506, 0.72], ["O", 0.0272, 0.8271, 0.8571], ["O", 0.1757, 0.3448, 0.9592], ["O", 0.6388, 0.3217, 0.6363], ["Lu", 0.2195, 0.9769, 0.8281], ["O", 0.5396, 0.8647, 0.8989], ["Lu", 0.0173, 0.6826, 0.9291], ["Sc", 0.8486, 0.844, 0.66], ["O", 0.8568, 0.1772, 0.9606], ["O", 0.333, 0.4851, 0.6839], ["O", 0.1352, 0.3101, 0.6347], ["Lu", 0.3451, 0.3521, 0.7181], ["O", 0.3349, 0.9687, 0.6909], ["O", 0.4956, 0.8261, 0.6841], ["O", 0.5789, 0.1275, 0.7484], ["O", 0.4293, 0.5311, 0.804], ["Lu", 0.187, 0.5153, 0.9287], ["Lu", 0.6719, 0.004, 0.7726], ["Lu", 0.3542, 0.8748, 0.8896], ["O", 0.8382, 0.6714, 0.9592], ["Lu", 0.9501, 0.105, 0.7161], ["O", 0.8245, 0.5153, 0.6942], ["Lu", 0.4721, 0.1538, 0.6617], ["Sc", 0.2229, 0.4451, 0.8139], ["O", 0.4148, 0.8358, 0.7609], ["Sc", 0.1889, 0.0113, 0.9398], ["O", 0.3295, 0.1796, 0.9635], ["O", 0.4104, 0.1141, 0.807], ["O", 0.5128, 0.5076, 0.9606], ["O", 0.1876, 0.1754, 0.9165]]}, "definitions": "The barrier for holes is the channel's valence edge less the insulator's, and that for electrons is the insulator's conduction edge less the channel's. By our own rule, the glass's valence edge passes over one filled level for every 20 anions, which in oxides usually puts it 0.2 to 0.7 eV under the highest, and with nitrogen can put it further. Its conduction edge passes over up to as many empty levels that are spread over fewer than ten atoms.", "notes_on_the_results": {"known_limit": "Against 12 measured cases on GaN and SiC, ten of this method's conduction edges were within about 0.8 eV, as often high as low. MgO's was about 3 eV too low, and that of an oxide of Al and Ti 1.5 eV too high. So a change in the barrier for electrons between insulators was no better than predicting none. "}, "run_times": ["r²SCAN and HSE06 on the channel's crystal (4 atoms): 11 s on 16 vCPUs (Intel Xeon).", "melt, quench and vibrations of the glass with PET-MAD, 6 runs (105 atoms): 1,645 to 2,265 s each on 4 vCPUs (AMD EPYC).", "r²SCAN relaxation of the glass in the DFT code, 6 runs (105 atoms): 235 to 772 s each on 16 vCPUs (AMD EPYC, Intel Xeon).", "levels of the glass in the DFT code, once with HSE06 and twice with dielectric-dependent PBE0, 6 runs (105 atoms): 438 to 767 s each on 16 vCPUs (AMD EPYC, Intel Xeon).", "melt and quench of the insulator on the channel with PET-MAD, 10 runs (287 atoms): 771 to 1,441 s each on 16 vCPUs (AMD EPYC, Intel Xeon).", "r²SCAN relaxation of the stack in the DFT code, 10 runs (377 atoms): 451 to 711 s each on 16 vCPUs (AMD EPYC, Intel Xeon)."]}